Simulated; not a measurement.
{"formula": "Ca5Sn2As6", "space_group": "Pbam", "property": "point defect", "of": {"defect": "interstitial As"}, "method": {"name": "r²SCAN+rVV10 supercell at one k-point, searched from several starting structures in PBEsol, corrected for its size, and set against HSE06's band edges", "program": "VASP 6.6.1, with our DFT code for the band edges and the permittivity, and pydefect 0.10.1 for the correction"}, "notes": ["Charges from +1 to −3 were calculated, in a supercell of 78 atoms whose images lie 11.8 Å apart. There, at one mean-value k-point, away from Γ, VASP relaxed 16 defect structures with PBEsol, and then, with r²SCAN+rVV10, the best at each charge that the defect held. A relaxation stops, often at its first step in the second functional, once it is predicted to gain under 4 meV more in the first or 8 meV in the second, and that gain is counted. One that runs out of steps may have up to 50 meV left. The size correction (after Kumagai and Oba) uses a static permittivity of 18 to 21 by axis.", "Each charge's spin was chosen at a k-point that splits degenerate levels, and in PBEsol unless another came close there, so a higher one may be the true one. Only its likeliest places were calculated, so a lower one may have been missed. Only the nearest neighbours are listed, so longer bonds may be left out."], "caution": "Some of these results are doubtful; see the notes after them.", "values": {"host_band_gap_eV": 0.8, "stable_charges": [0, -1], "transition_levels": [{"charges": "0/-1", "above_valence_band_eV": 0.12, "below_conduction_band_eV": 0.68}], "formation_energy_with_fermi_level_at_valence_band_top_eV": {"+1": 1.58, "0": 1.5, "-1": 1.63}, "formation_energy_with_fermi_level_in_mid_gap_eV": 1.23, "growth_for_these_energies": {"favours_the_defect": "most", "chemical_potentials_from_elements_at_0_K_eV": {"As": -0.06}, "in_equilibrium_with": ["solid CaSn₂As₂ (structure by analogy)", "solid CaAs₃ from the Materials Project"]}, "opposite_growth": {"chemical_potentials_from_elements_at_0_K_eV": {"As": -0.66}, "in_equilibrium_with": ["solid Ca₅As₄ (structure by analogy)", "solid CaSnAs from Alexandria"], "adds_to_formation_energy_eV": 0.6}, "unpaired_electrons": {"0": 1, "-1": 0}}, "structure": {"cell": {"a": 11.806, "b": 13.577, "c": 4.124}, "sites": [["Ca", "2a", 0, 0, 0], ["Ca", "4g", 0.1234, 0.2396, 0], ["Ca", "4g", 0.128, 0.5656, 0], ["Sn", "4h", 0.2141, 0.8927, 0.5], ["As", "4g", 0.1259, 0.7982, 0], ["As", "4h", 0.0674, 0.3877, 0.5], ["As", "4h", 0.1693, 0.0808, 0.5]], "relaxed_in": "r²SCAN+rVV10", "starting_structure": "a calculated one from the Materials Project"}, "ground_state": {"method": "r²SCAN+rVV10", "program": "our DFT code", "energy_above_hull_meV_per_atom": 0, "magnetic_order": "none"}, "notes_on_the_results": {"notes": ["Aligned by the mean electrostatic potential, HSE06's valence-band top lies 0.14 eV below r²SCAN+rVV10's, and its conduction-band bottom 0.13 eV above r²SCAN+rVV10's, whose gap is 0.53 eV with the supercell's settings. These values leave out spin–orbit coupling, which hardly changes the ground state's gap. Unless it is said below, a deep level stays put while those edges move, so its depth changes by that edge's shift.", "No positive state was found to be stable in the gap (though the crossing (+1/0) lies only 0.08 eV inside the valence band). At a charge of 0 the hole has a wide orbital made of the band's own states, so that hole's energy is counted from the valence-band top, and moves with it from r²SCAN to HSE06.", "At a charge of −1, it has 3 As at 2.37 to 2.84 Å and 1 Ca at 2.89 Å, and one As atom has moved 0.8 Å away from it. At a charge of 0, with one unpaired electron, it has 3 As at 2.35 to 2.79 Å, and one As atom has moved 0.7 Å away from it.", "At a charge of +1 it or the atoms near it can rearrange, but the best such structure that was found misses being stable by 0.08 eV where it comes nearest: it has 2 As at 2.34 to 2.82 Å.", "From its element at 0 K, whatever else that would form, it costs 0.06 eV less.", "With the Fermi level at the valence-band top, the formation energy is 5.76 eV at a charge of −3. By these runs that charge is never stable, and in a larger cell the defect may not keep it.", "The remaining notes are on the crystal's structure and ground state.", "At its size, the gap in r²SCAN+rVV10 is typically 20 to 40% too narrow, by our tests, and can be under half the real one."], "on_the_method": {"known_error": "This sort of defect wasn't checked systematically, but donors' levels deeper than 0.1 eV were 0.4 eV from measured ones on average, and anion vacancies' 0.6 eV; formation energies were 0.5 eV off for Schottky and Frenkel pairs, nearly all in halides, and a like calculation of neutral oxygen vacancies was 0.8 eV off."}}, "run_times": {"this_property": ["Our DFT code, r²SCAN single point (26 atoms, 20 k-points): 49 s on 4 vCPUs (AMD EPYC).", "Our DFT code, r²SCAN single point (26 atoms, 72 k-points): 22 s on 16 vCPUs (AMD EPYC).", "Our DFT code, r²SCAN single point with band energies, 2 runs (26 atoms, 40 k-points): 20 s (bands at 21 k-points) and 45 s (bands at 75 k-points) on 16 vCPUs (AMD EPYC).", "Our DFT code, HSE06 single point with band energies (26 atoms, 24 k-points, bands at 7 k-points): 7.2 min on 32 vCPUs (AMD EPYC).", "Our DFT code, r²SCAN single point with band energies (26 atoms, 32 k-points, bands at 4 k-points): 47 s on 4 vCPUs (AMD EPYC).", "Our DFT code, r²SCAN DFPT Γ-point phonons, permittivity and Born charges with their ground state (26 atoms, 72 k-points, further k-points of its own for the field's response): 9.7 min on 16 vCPUs (AMD EPYC).", "pydefect, finite-size charge corrections, 19 runs: 2 to 4 s each on 4 vCPUs (AMD EPYC), summing to 46 s.", "Its runs, timed or not, include those on the perfect crystal, and any on an element, but not those behind its hull of competing phases."]}}